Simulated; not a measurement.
{"formula": "Zr(SO4)2", "space_group": "Pnma", "property": "Seebeck coefficient against doping and temperature", "of": {"carriers": "holes"}, "method": {"name": "Boltzmann equation at a constant relaxation time, on r²SCAN's bands with spin–orbit coupling", "program": "The DFT code and BoltzTraP2 26.3.1", "known_error": "In our only tests with gaps over 1 eV in r²SCAN, on three oxides and TiCoSb, whose gaps reach 2.2 eV, it fell short of all 14 measured coefficients, typically by a third. Our checks add no k-points between the lines that a note describes, so a value can occasionally be off by several times what they show, above all where many bands cross near an edge, as in a supercell."}, "notes": ["Each mass is that of one parabolic band with as many holes and the same conductivity or Seebeck coefficient.", "The values without an axis are for grains of all orientations side by side.", "While one sign of carrier conducts, the coefficient depends on how the relaxation time changes with energy, and not on its length. The second set of values has scattering in proportion to the density of states, which in doped crystals missed measurements by more, nearly always falling short, and sometimes had the wrong sign.", "Doping only moves the Fermi level in the static crystal's bands, which is crude at 10²¹ per cm³. Phonon drag and polarons are left out, and whether the crystal can be so doped or so heated isn't calculated.", "The remaining notes are on the crystal's structure and ground state.", "The gap in r²SCAN is typically 20 to 30% too narrow, by our tests."], "caution": "Some of these results are doubtful; see the notes after them.", "values": {"net_doping_per_cm3": [1e+18, 1e+19, 1e+20, 1e+21], "seebeck_coefficient_microvolt_per_K": {"300 K": [767, 568, 372, 185], "600 K": [839, 640, 442, 245], "900 K": [870, 672, 473, 275]}, "seebeck_coefficient_with_scattering_by_density_of_states_microvolt_per_K": {"300 K": [686, 488, 292, 115], "600 K": [795, 597, 399, 208], "900 K": [849, 651, 453, 258]}, "seebeck_coefficient_by_axis_microvolt_per_K": {"a": {"300 K": [760, 562, 366, 183], "600 K": [835, 636, 438, 241], "900 K": [866, 667, 469, 270]}, "b": {"300 K": [759, 560, 364, 177], "600 K": [834, 635, 437, 241], "900 K": [869, 670, 472, 274]}, "c": {"300 K": [808, 609, 411, 213], "600 K": [null, null, null, null], "900 K": [null, null, null, null]}}, "conductivity_over_relaxation_time_1e18_per_ohm_m_s": {"300 K": [0.0034, 0.034, 0.33, 2.9], "600 K": [0.002, 0.02, 0.2, 1.9], "900 K": [0.0015, 0.015, 0.15, 1.4]}, "conductivity_over_relaxation_time_by_axis_1e18_per_ohm_m_s": {"a": {"300 K": [0.0024, 0.024, 0.23, 1.9], "600 K": [0.0014, 0.014, 0.13, 1.3], "900 K": [0.00099, 0.0099, 0.098, 0.94]}, "b": {"300 K": [0.0062, 0.062, 0.61, 5.1], "600 K": [0.0035, 0.035, 0.35, 3.2], "900 K": [0.0025, 0.025, 0.25, 2.4]}, "c": {"300 K": [0.0016, 0.016, 0.16, 1.6], "600 K": [null, null, null, null], "900 K": [null, null, null, null]}}, "fermi_level_below_the_valence_band_top_eV": {"300 K": [-0.17, -0.11, -0.05, 0.01], "600 K": [-0.41, -0.29, -0.17, -0.05], "900 K": [-0.66, -0.48, -0.3, -0.12]}, "conductivity_mass_in_electron_masses": {"300 K": [8.3, 8.3, 8.5, 9.7], "600 K": [14, 14, 14, 15], "900 K": [19, 19, 19, 20]}, "seebeck_mass_in_electron_masses": {"300 K": [8.3, 8.3, 8.3, 8.4], "600 K": [7.2, 7.2, 7.2, 7.0], "900 K": [6.2, 6.2, 6.1, 6.0]}, "highest_power_factor_over_relaxation_time_1e10_W_per_m_K2_s": {"300 K": 9.9, "600 K": 11, "900 K": 11}, "doping_at_that_power_factor_per_cm3": {"300 K": 1e+21, "600 K": 1e+21, "900 K": 1e+21}, "seebeck_coefficient_at_that_power_factor_microvolt_per_K": {"300 K": 185, "600 K": 245, "900 K": 275}, "gap_of_these_bands_eV": 4.28}, "structure": {"cell": {"a": 8.628, "b": 5.472, "c": 10.974}, "sites": [["Zr", "4c", 0.2448, 0.25, 0.1038], ["S", "4c", 0.1469, 0.25, 0.4075], ["S", "4c", 0.4989, 0.25, 0.6553], ["O", "4c", 0.0693, 0.25, 0.9675], ["O", "4c", 0.1081, 0.25, 0.747], ["O", "4c", 0.2613, 0.25, 0.3081], ["O", "4c", 0.4879, 0.25, 0.1428], ["O", "8d", 0.1052, 0.5334, 0.1622], ["O", "8d", 0.1672, 0.0297, 0.4825]], "relaxed_in": "r²SCAN", "starting_structure": "a calculated one from the Materials Project"}, "ground_state": {"method": "r²SCAN", "program": "dft", "energy_above_hull_meV_per_atom": 0, "magnetic_order": "none"}, "notes_on_the_results": {"notes": ["The holes are so heavy that they may hop rather than move in bands, which the calculation assumes.", "The bands have a gap of 4.28 eV, against a gap of 4.28 eV without spin–orbit coupling.", "Within 0.3 eV of their top, the valence bands have maxima at Γ (one valley), at the zone-boundary point k = (0, 0, 0.5) (one valley, 0.01 eV lower), at a point near k = (0.5, 0.26, 0) (2 valleys, 0.04 eV lower), at Γ (one valley, 0.05 eV lower) and further off at other points. Here k is in the reciprocal axes of the conventional cell. Valleys with a barrier of under 15 meV between them count as one. Where two bands cross, the interpolation can make the crossing look like a valley.", "The sums count the calculated bands' states within 1.2 eV of the band edges, with BoltzTraP2's limit on the Fermi function's argument (fd._FD_XMAX) set to 60. For the second set, our script finds the mean squared velocity at each energy in bins of 0.005 meV, on up to eight randomly shifted k-meshes.", "BoltzTraP2 interpolated the bands from 253 k-points that symmetry leaves distinct, and misses further points near the edges by about 2 meV. The crystal's lattice planes lie up to 11.0 Å apart, so each k-point near a band edge was put on a line of 12 across the zone, at right angles to those planes. As a check, the sums were repeated with lines of half as many, and with a Fourier series that is smoother from one line to the next, each time with other random shifts. That changes the given tables of Seebeck coefficients and conductivities by 5% or less, with a coefficient's size taken as at least 86 μV/K and at most 500. Any that it changes by over 5%, or doesn't give, is null, as is an axis's coefficient wherever its conductivity is. So is any mass or power factor that rests on one, or itself changes by over 10%, or whose best doping isn't settled.", "The highest power factor is sought among the dopings of 10¹⁷ to 10²¹ per cm³ that give the coefficient the carriers' own sign, and leave the Fermi level within 0.5 eV of the gap. At 300, 600 and 900 K it is still rising at one of those limits."]}, "run_times": {"this_property": ["r²SCAN+SOC single point with band energies, 3 runs (44 atoms, 24 k-points): from 47 s (bands at 22 k-points) to 86 s (bands at 65 k-points) on 16 vCPUs (AMD EPYC), summing to 3.0 min.", "r²SCAN+SOC single point with band energies, 2 runs (44 atoms, 24 k-points, bands at 88 k-points): 84 s to 4.0 min each on 16 vCPUs (Intel Xeon).", "BoltzTraP2, band interpolation and Boltzmann transport, 3 runs (44 atoms, 29 bands): from 23 s (166 irreducible k-points) to 27 s (253 irreducible k-points) on 4 vCPUs (AMD EPYC), summing to 74 s.", "BoltzTraP2, band interpolation and search for valleys (44 atoms, 29 bands, 83 irreducible k-points): 3 s on 4 vCPUs (Intel Xeon).", "Together these used 2.3 vCPU-hours."]}}